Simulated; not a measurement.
{"formula": "Ca2PdP3", "space_group": "P2_1/c", "property": "relaxed structure and formation energy", "method": {"name": "r²SCAN", "program": "dft", "known_error": "On compounds other than oxides and halides in our tests, it missed measured formation enthalpies by 0.06 eV per atom and volumes by 1.6% on average. Its competing phases and elements may have used any of our builds. Put on one zero, their energies agreed within 0.13 meV per atom in nine of ten, but about one magnetic run in fifty ended in another state."}, "notes": ["A learned potential took the relaxation's first steps, and DFT finished it. No distortion of lower symmetry was looked for, except any that an order of spins or orbitals brings, so the crystal may be unstable against one.", "The hull is built from a list of measured and predicted phases of these elements, in the same method. Most of those were relaxed by a learned potential and then loosely by DFT, which in a few left the potential's cell as it was.", "In our tests the cohesive energies of 22 transition metals missed by 0.4 eV per atom on average, and a compound carries its elements' errors in proportion.", "The states at the Fermi level are averaged over about 0.1 eV.", "A label such as Ca1 counts that element's sites, in the structure's order.", "The formation energy is relative to fcc Ca, fcc Pd (ferromagnetic in r²SCAN, unlike the real metal; the moments lower that metal by about 10 meV per Pd atom) and black P (measured enthalpies usually start from red P or else from white P, which lies higher).", "Our list of phases has no other structure of this formula, so none was compared."], "values": {"formation_energy_eV_per_atom": -1.011, "energy_above_hull_meV_per_atom": 59, "cohesive_energy_eV_per_atom": 4.08, "band_gap_eV": 0.0, "states_at_fermi_level_per_eV_per_atom": 0.36, "unenhanced_sommerfeld_coefficient_mJ_per_K2_per_mol_of_atoms": 0.85, "density_g_per_cm3": 3.84, "volume_Å3_per_atom": 20.16, "magnetic_order": "none", "dimensions_of_bonding": 3, "is_polar": false, "nearest_neighbours_Å": {"P–P": 2.18, "Pd–P": 2.35, "Ca–P": 2.9}, "neighbours": {"Ca1": "9 P at 2.98 to 3.50 Å and 3 Pd (1 at 3.14, 1 at 3.17 and 1 at 3.22 Å)", "Ca2": "9 P at 2.90 to 3.48 Å and 3 Pd (1 at 3.07, 1 at 3.16 and 1 at 3.24 Å)", "Pd": "3 P at 2.35 Å [PdP₃ trigonal plane]", "P1": "1 P at 2.20 Å, 1 Pd at 2.35 Å (P–P–Pd 119°) and 6 Ca at 3.05 to 3.26 Å", "P2": "2 P at 2.18 and 2.20 Å (123° apart) and 6 Ca (4 at 2.90 to 3.11 and 2 at 3.48 to 3.49 Å)", "P3": "1 P at 2.18 Å, 2 Pd at 2.35 Å and 5 Ca at 3.03 to 3.28 Å"}, "shortest_distances_of_other_pairs_Å": {"Ca–Ca": 3.82}, "lowest_mixture_of_other_formulas": [{"formula": "Ca5P8", "space_group": "C2/m", "share_of_atoms": 0.542, "formation_energy_eV_per_atom": -1.081, "structure_is_from": "the Materials Project"}, {"formula": "Ca3Pd4P4", "space_group": "Pmmm", "share_of_atoms": 0.458, "formation_energy_eV_per_atom": -1.058, "structure_is_from": "OQMD"}], "energy_above_that_mixture_meV_per_atom": 59}, "structure": {"cell": {"a": 5.989, "b": 6.849, "c": 11.848, "beta": 95.31}, "sites": [["Ca", "4e", 0.128, 0.2292, 0.1724], ["Ca", "4e", 0.3543, 0.751, 0.562], ["Pd", "4e", 0.3628, 0.5741, 0.3165], ["P", "4e", 0.1418, 0.1265, 0.9228], ["P", "4e", 0.1748, 0.055, 0.4087], ["P", "4e", 0.4113, 0.5857, 0.806]], "relaxed_in": "r²SCAN", "before_relaxation": {"source": "a guess, made by putting other elements into another crystal's structure, and relaxing or resizing it with learned potentials", "space_group": "P2_1/c", "cell": {"a": 5.974, "b": 6.878, "c": 11.913, "beta": 95.05}, "sites": [["Ca", "4e", 0.1269, 0.2299, 0.1754], ["Ca", "4e", 0.3526, 0.7495, 0.5629], ["Pd", "4e", 0.3582, 0.5799, 0.3186], ["P", "4e", 0.1504, 0.1302, 0.9266], ["P", "4e", 0.1785, 0.0535, 0.4066], ["P", "4e", 0.413, 0.5861, 0.7998]]}}, "notes_on_the_results": {"notes": ["Through its 9 P, Ca1 shares faces with 8 Ca, edges with 6 Ca and 3 Pd, and corners with 6 Ca and 3 Pd. Through its 9 P, Ca2 shares faces with 7 Ca, edges with 7 Ca and 3 Pd, and corners with 6 Ca and 3 Pd. Through its 3 P, Pd shares edges with 6 Ca, and corners with 6 Ca and 2 Pd (Pd–P–Pd 125°).", "The relaxed crystal is itself among the listed phases, one built by analogy with a form of Ba₂PdP₃.", "No lower state came from starting with parallel or opposed spins."]}, "run_times": {"relaxation_and_ground_state": ["The learned potential PET-MAD, first guess at the structure, which DFT may not use (24 atoms): 14 s on 4 vCPUs (AMD EPYC).", "r²SCAN single point, 11 runs: from 7 s (24 atoms, 72 k-points, light settings) to 48 s (24 atoms, 72 k-points, spin-polarised, light settings) on 16 vCPUs, summing to 4.7 min.", "r²SCAN relaxation (24 atoms, 80 k-points, 8 steps): 25 s on 16 vCPUs (AMD EPYC).", "r²SCAN single point with band energies (24 atoms, 96 k-points, bands at 168 k-points): 44 s on 16 vCPUs (Intel Xeon).", "Together these used 94 vCPU-minutes."]}}